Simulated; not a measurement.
{"formula": "Co2Pd2O7", "space_group": "Fd-3m", "property": "lattice thermal conductivity", "of": {"temperature_K": 300}, "method": {"name": "the phonons' Boltzmann equation with three-phonon, four-phonon and isotope scattering but none by electrons or spins, and wave-like tunnelling between branches, on forces from r²SCAN+U", "program": "The DFT code, phono3py 4.13 and FourPhonon 1.3, with our own scripts for the force constants", "known_error": "In our test on six metals, against the lattice's part in published calculations that have the electrons' scattering, three came within 15% and three were about 2 to 4 times too high, and four carbides and nitrides that we checked for their high values were 4 to 9 times too high."}, "notes": ["The crystal is taken as perfectly ordered, and any mixing of its elements on one kind of site, as in a solid solution, would usually lower the conductivity, and greatly if their masses differ widely.", "The conductivity is a mean over directions, for the perfect lattice as it is at 0 K, whether or not that survives to this temperature.", "The force constants were fitted to the forces in 32 randomly displaced supercells, without the long-range forces of Born charges, which need a gap.", "The forces are those of the ferromagnetic state that was calculated, at 0 K. Heat that the spins carry is left out, and so is their scattering of phonons. That scattering would lower the lattice's part, above all where the spins are disordered.", "The strongest bonds set the cubic forces' share, which says little of a loosely held atom.", "The carriers' medians are weighted by the heat that each mode carries, and that of the free path needn't be the product of the other two. These medians follow whichever modes still carry the heat, so more scattering can raise them.", "Branches are counted from the lowest at each wavevector.", "The phonons' mesh has 343 wavevectors, and a listed mode's share of the heat is that of all its equivalent wavevectors together. The modes nearest Γ also stand for the longer waves that the mesh misses, so their shares, and those of the lowest frequencies, depend on the mesh.", "Tunnelling between branches is in the conductivity, and is left out of the shares of the heat and of the medians.", "An element's sites are numbered in the order in which the structure lists them.", "The heat capacity and the diffusivity too are the vibrations' alone.", "The supercells' electrons are smeared by 0.2 eV, which weakens any anomaly that comes from the Fermi surface.", "Wavevectors q are in the reciprocal axes of the conventional cell.", "The remaining notes are on the crystal's structure and ground state.", "r²SCAN+U can choose the wrong magnetic order, or give one to a crystal that really has none."], "caution": "Some of these results are doubtful; see the notes after them.", "structure": {"origin_choice": 2, "cell": {"a": 9.625}, "sites": [["Co", "16c", 0, 0, 0], ["Pd", "16d", 0.5, 0.5, 0.5], ["O", "8a", 0.125, 0.125, 0.125], ["O", "48f", 0.3997, 0.125, 0.125]], "relaxed_in": "r²SCAN+U (U = 2.3 eV on Co)", "starting_structure": "a calculated one from the Alexandria database"}, "values": {"conductivity_W_per_m_K": 6.9, "isotopically_pure_conductivity_W_per_m_K": 6.9, "conductivity_in_100_nm_grains_W_per_m_K": 5.0, "frequency_below_which_heat_is_carried_in_100_nm_grains_cm-1": {"50%": 104, "90%": 281}, "percent_of_heat_by_the_lowest_three_branches_in_100_nm_grains": 63, "lattice_thermal_diffusivity_mm2_per_s": 2.2, "isochoric_heat_capacity_MJ_per_m3_K": 3.08, "heat_carriers": {"median_free_path_nm": 35, "median_speed_km_per_s": 3.7, "median_lifetime_ps": 6.6, "percent_of_heat_capacity_that_carries_half_the_heat": 0.75}, "frequency_below_which_heat_is_carried_cm-1": {"50%": 85, "90%": 232}, "percent_of_heat_by_frequency_cm-1": {"0 to 50": 17, "50 to 100": 44, "100 to 150": 23, "150 to 200": 4, "200 to 250": 2, "250 to 300": 3, "300 to 350": 2, "over 350": 4}, "percent_of_heat_by_branch": {"1": 17, "2": 30, "3": 26, "4": 4, "5": 5, "6": 2, "7 to 66": 17}, "modes_that_carry_the_most_heat": [{"branch": 2, "at": "q = (2/7, 2/7, 0)", "equivalent_wavevectors": 12, "frequency_cm-1": 56, "speed_km_per_s": 4.0, "lifetime_ps": 31, "percent_of_heat": 7.1}, {"branch": 1, "at": "q = (1/7, 1/7, 1/7)", "equivalent_wavevectors": 8, "frequency_cm-1": 33, "speed_km_per_s": 3.8, "lifetime_ps": 36, "percent_of_heat": 6.7}, {"branch": 2, "at": "q = (1/7, 1/7, 1/7)", "equivalent_wavevectors": 8, "frequency_cm-1": 33, "speed_km_per_s": 3.8, "lifetime_ps": 36, "percent_of_heat": 6.7}, {"branch": 3, "at": "q = (2/7, 0, 0)", "equivalent_wavevectors": 6, "frequency_cm-1": 69, "speed_km_per_s": 6.7, "lifetime_ps": 15, "percent_of_heat": 5.8}, {"branch": 3, "at": "q = (1/7, 1/7, 1/7)", "equivalent_wavevectors": 8, "frequency_cm-1": 55, "speed_km_per_s": 6.3, "lifetime_ps": 11, "percent_of_heat": 5.4}, {"branch": 3, "at": "q = (3/7, 1/7, 1/7)", "equivalent_wavevectors": 24, "frequency_cm-1": 106, "speed_km_per_s": 5.8, "lifetime_ps": 6.3, "percent_of_heat": 5.4}, {"branch": 2, "at": "q = (3/7, 3/7, 1/7)", "equivalent_wavevectors": 24, "frequency_cm-1": 85, "speed_km_per_s": 3.7, "lifetime_ps": 14, "percent_of_heat": 4.8}, {"branch": 3, "at": "q = (2/7, 2/7, 0)", "equivalent_wavevectors": 12, "frequency_cm-1": 90, "speed_km_per_s": 5.8, "lifetime_ps": 6.8, "percent_of_heat": 3.3}], "heat_capacity_weighted_anharmonic_linewidth_percent_of_frequency": 2.6, "cubic_forces_at_classical_thermal_displacements_percent_of_harmonic": 13, "four_phonon_percent_of_heat_carrying_phonons_scattering": 6, "tunnelling_percent_of_conductivity": 10}, "ground_state": {"method": "r²SCAN+U", "program": "dft", "energy_above_hull_meV_per_atom": 136, "magnetic_order": "ferromagnetic"}, "notes_on_the_results": {"notes": ["In r²SCAN+U the crystal has no gap, or one of under 0.1 eV. Heat that electrons carry, which is most of a good metal's, is left out, and so is their scattering of phonons. In our test, InAs, InSb and black phosphorus, whose calculated gaps are under 0.1 eV, came within 13% of their measured conductivities. Cu, TiC and θ-TaN came within 15% of the lattice's part in published calculations that have that scattering, but W was 4 times as high. Al was about 2 to 3.5 times as high as published even without it. TiN, HfN, TaC and NbC, which were checked for their high values, were 4 to 9 times as high as published lattice parts.", "The conductivity would be 6% higher without four-phonon scattering, and 1% higher in the relaxation-time approximation.", "Our own correction for the longest sound waves, which phono3py's mesh samples poorly, gives 13% of the conductivity.", "The grains' walls are taken to scatter every phonon. The conductivity in grains includes 0.67 W/(m K) of tunnelling, which was calculated again with the walls' scattering added to the modes' widths.", "Tunnelling isn't calculated again for the mean values without four-phonon scattering and with one isotope of each element, but is held at 0.68 W/(m K).", "By the fitted force constants, the lowest optical mode at Γ is 155 cm⁻¹, with 98% of its kinetic energy on Co; and the lowest mode of the waves that double the cell, at X, is 63 cm⁻¹, with 46% of its kinetic energy on O (44% on O2), 40% on Pd and 14% on Co. A mode can be low because its atoms are heavy, so these shares needn't show which atom is held most loosely.", "A separate calculation of its harmonic spectrum, by frozen waves, found no imaginary mode at its own wavevectors.", "The remaining notes are on the crystal's structure and ground state.", "The Co ions lie on a symmetry axis and, by a rough count from the net moment, may have their d level partly filled, and no run started from a Jahn–Teller distortion that alternates from ion to ion. So r²SCAN+U could have missed a gap that needs such a distortion, or an order of the orbitals or charges.", "The crystal comes out as a metal with its U, which suits insulators: a U favours moments, and an order of charges or orbitals that would open a gap can be missed."]}, "run_times": {"this_property": ["Drawing of randomly displaced supercells: 2 s on 4 vCPUs (AMD EPYC).", "r²SCAN+U single point, 36 runs (spin-polarised): from 73 s (66 atoms, 32 k-points) to 12 min (110 atoms, 50 k-points) on 16 vCPUs, summing to 2.5 h.", "phono3py and FourPhonon, phonon Boltzmann transport with three-phonon scattering and randomly sampled four-phonon processes, after a fit of force constants to given forces (22 atoms, 343 three-phonon q-points): 86 s on 16 vCPUs (Intel Xeon).", "Together these used 41 vCPU-hours."]}}